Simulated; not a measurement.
{"formula": "Ti8CuSb2", "space_group": "C2/m", "property": "plasma frequency and Fermi velocity", "method": {"name": "r²SCAN", "program": "The DFT code and BoltzTraP2 26.3.1", "known_error": "In our tests on 28 metals, its plasma frequencies missed the measured ones by 13% in the median and were mostly too high, most of all in the magnets Fe and FeSn, at 1.7 and 2.6 times the measured."}, "notes": ["BoltzTraP2 interpolated the bands from 1082 irreducible k-points. The sums over the Fermi surface are at 300 K, without spin–orbit coupling. The plasma frequency is Drude's, unscreened. All electrons are taken to have one mean free path λ, which isn't calculated. Correlations that make electrons heavier are left out.", "These are the figures of the magnetic order that is given, and can change much with that order.", "The remaining notes are on the crystal's structure and ground state.", "r²SCAN can give a metal moments that are too large, or that the real one lacks, and can choose the wrong order."], "structure": {"cell": {"a": 15.376, "b": 4.574, "c": 5.389, "beta": 89.82}, "sites": [["Ti", "4i", 0.0846, 0, 0.565], ["Ti", "4i", 0.1644, 0, 0.1211], ["Ti", "4i", 0.27, 0, 0.6592], ["Ti", "4i", 0.4585, 0, 0.7307], ["Cu", "2a", 0, 0, 0], ["Sb", "4i", 0.3494, 0, 0.1867]], "relaxed_in": "r²SCAN", "starting_structure": "a calculated one from the Alexandria database"}, "values": {"plasma_frequency_eV": 1.64, "rms_fermi_velocity_1e5_m_per_s": 1.56, "resistivity_times_mean_free_path_1e-16_ohm_m2": 30.7, "lowest_plasma_frequency_eV": 1.35, "highest_plasma_frequency_eV": 1.78, "resistivity_times_mean_free_path_along_best_axis_1e-16_ohm_m2": 26.1, "resistivity_times_mean_free_path_along_worst_axis_1e-16_ohm_m2": 45.5}, "ground_state": {"method": "r²SCAN", "program": "dft", "energy_above_hull_meV_per_atom": 66, "magnetic_order": "antiferromagnetic"}, "notes_on_the_results": {"notes": ["The plasma frequency is 1.78 eV at 17° from the normal to the ab plane, 1.77 along b and 1.35 at 17° from a, with a root mean square of 1.64. On their own k-mesh, these sums have 0.73 states per eV and atom at the Fermi level.", "The resistivity times λ is 26.1 × 10⁻¹⁶ Ω m² at 9° from the normal to the ab plane, 26.7 along b and 45.5 at 9° from a, with a harmonic mean of 30.7."]}, "run_times": {"this_property": ["r²SCAN single point with band energies, 9 runs (22 atoms, 252 k-points, spin-polarised): from 87 s (bands at 60 k-points) to 2.8 min (bands at 320 k-points) on 16 vCPUs, summing to 18 min.", "BoltzTraP2, band interpolation and Boltzmann transport, 4 runs (22 atoms, 26 bands): from 5 s (407 irreducible k-points) to 18 s (152 irreducible k-points) on 4 vCPUs (Intel Xeon), summing to 47 s.", "Together these used 4.9 vCPU-hours."]}}